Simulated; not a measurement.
{"formula": "Pd14CuSn", "space_group": "Amm2", "property": "plasma frequency and Fermi velocity", "method": {"name": "r²SCAN", "program": "The DFT code and BoltzTraP2 26.3.1", "known_error": "In our tests on 28 metals, its plasma frequencies missed the measured ones by 13% in the median and were mostly too high, most of all in the magnets Fe and FeSn, at 1.7 and 2.6 times the measured."}, "notes": ["The sums over the Fermi surface are at 300 K, without spin–orbit coupling. The plasma frequency is Drude's, unscreened. All electrons are taken to have one mean free path λ, which isn't calculated. Correlations that make electrons heavier are left out.", "These are the figures of the magnetic order that is given, and can change much with that order."], "caution": "Some of these results are doubtful; see the notes after them.", "values": {"plasma_frequency_eV": 3.66, "rms_fermi_velocity_1e5_m_per_s": 2.62, "resistivity_times_mean_free_path_1e-16_ohm_m2": 11.8, "lowest_plasma_frequency_eV": 2.82, "highest_plasma_frequency_eV": 4.22, "resistivity_times_mean_free_path_along_best_axis_1e-16_ohm_m2": 8.84, "resistivity_times_mean_free_path_along_worst_axis_1e-16_ohm_m2": 19.0, "spin_polarisation_of_current_percent": 11}, "structure": {"cell": {"a": 9.058, "b": 5.582, "c": 9.516}, "sites": [["Pd", "2a", 0, 0, 0.0005], ["Pd", "2a", 0, 0, 0.5], ["Pd", "4c", 0.2481, 0, 0.6698], ["Pd", "4c", 0.251, 0, 0.171], ["Pd", "4d", 0, 0.249, 0.2509], ["Pd", "4e", 0.5, 0.2501, 0.5942], ["Pd", "8f", 0.2552, 0.2477, 0.4192], ["Cu", "2b", 0.5, 0, 0.3411], ["Sn", "2b", 0.5, 0, 0.8419]], "relaxed_in": "r²SCAN", "starting_structure": "a calculated one from the Alexandria database"}, "ground_state": {"method": "r²SCAN", "program": "dft", "energy_above_hull_meV_per_atom": 32, "magnetic_order": "ferromagnetic", "kind_of_order_is_decided_in_this_method": false}, "notes_on_the_results": {"notes": ["The plasma frequency is 4.22 eV along b, 3.81 along c and 2.82 along a, with a root mean square of 3.66.", "The resistivity times λ is 8.84 × 10⁻¹⁶ Ω m² along b, 11.2 along c and 19.0 along a, with a harmonic mean of 11.8.", "The mean plasma frequency is 2.73 eV for the majority spin and 2.44 eV for the minority spin, which add in squares. In these sums the two spins have 0.23 and 0.89 states per eV and atom, with root-mean-square velocities of 4.28 and 1.97 × 10⁵ m/s. With one relaxation time, the current's spin polarisation is 11%, in favour of the majority spin.", "A check of the slopes at some points suggests that the interpolation makes the plasma frequency about 4% too low.", "The remaining notes are on the crystal's structure and ground state.", "The magnetic order is undecided, since the lowest states are too close to rank with confidence. DFT often gives a metal weak moments that the real one lacks, so this one's may not be real."]}, "run_times": {"this_property": ["r²SCAN single point with band energies, 114 runs (16 atoms, 960 k-points, spin-polarised): from 2.0 min (bands at 262 k-points) to 5.7 min (bands at 265 k-points) on 16 vCPUs, summing to 6.7 h.", "BoltzTraP2, band interpolation and Boltzmann transport, 5 runs (16 atoms, 44 bands): from 8 s (172 irreducible k-points) to 65 s (2,712 irreducible k-points) on 4 vCPUs (AMD EPYC), summing to 1.8 min.", "BoltzTraP2, band interpolation and Boltzmann transport, 2 runs (16 atoms, 44 bands): 2.8 min (7,168 irreducible k-points) and 16 min (14,677 irreducible k-points) on 32 vCPUs.", "Together these used 117 vCPU-hours."]}}